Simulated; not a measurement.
{"formula": "Ba4PdAu", "space_group": "C2/c", "property": "magnetic moments under pressure", "method": {"name": "r²SCAN+rVV10, from cells of slightly less and more volume with the shape and atoms relaxed, at 0 K", "program": "dft", "known_error": "In our tests of r²SCAN on three strongly magnetic metals, the net moment's fall with pressure was within 12% of the measured one in two of them, but three times too small in YFe₂, and in 29 crystals whose d ln m/d ln V was 1 or more, another meta-GGA found no magnetic order in half, and typically differed by a factor of two in the rest."}, "notes": ["Its molecules, chains or layers are only weakly bound to one another, so the modulus, and any slope per GPa, is rough.", "The values leave out spin–orbit coupling."], "caution": "Some of these results are doubtful; see the notes after them.", "values": {"log_moment_slope_with_log_volume": -1.93, "hydrostatic_bulk_modulus_GPa": 13.4}, "structure": {"cell": {"a": 9.376, "b": 18.28, "c": 7.953, "beta": 125.87}, "sites": [["Ba", "8f", 0.2402, 0.1846, 0.2453], ["Ba", "8f", 0.2427, 0.0538, 0.7424], ["Pd", "4e", 0, 0.0691, 0.25], ["Au", "4e", 0, 0.5696, 0.25]], "relaxed_in": "r²SCAN+rVV10", "starting_structure": "a calculated one from the Alexandria database"}, "ground_state": {"method": "r²SCAN+rVV10", "program": "dft", "energy_above_hull_meV_per_atom": 28, "magnetic_order": "ferromagnetic", "kind_of_order_is_decided_in_this_method": false}, "notes_on_the_results": {"notes": ["With 2% less and more volume (steps of 0.02 in ln V), and the shape and atoms relaxed, in the same magnetic order, the pressure changes by +0.28 and −0.26 GPa, which is a bulk modulus of 13.4 GPa. Each 1% of volume changes a by 0.17%, b by 0.62% and c by 0.21%, and the angles too.", "The integral of the spin density's size, which is 0.15 μB per atom, changes by +3.12% when squeezed and by −4.61% when stretched, so d ln m/d ln V is −1.93. The net moment changes by +0.036 and −0.050 μB per formula unit.", "Its elastic constants didn't settle whether the structure is mechanically stable, and these results are for it with its symmetry kept.", "The remaining notes are on the crystal's structure and ground state.", "The magnetic order is undecided, since no order with opposed spins was tried. DFT often gives a metal weak moments that the real one lacks, so this one's may not be real."]}, "run_times": {"this_property": ["r²SCAN+rVV10 relaxation in a fixed cell, 7 runs (12 atoms, 189 k-points, spin-polarised): from 2.7 min (1 step) to 6.3 min (3 steps) on 16 vCPUs (Intel Xeon), summing to 31 min."]}}